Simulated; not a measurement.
{"formula": "Ta2MnCo9", "space_group": "P4/mmm", "property": "magnetic ground state among collinear orders", "method": {"name": "r²SCAN", "program": "dft", "known_error": "On metals of V to Ni other than oxides and halides in our tests, it told rightly whether a magnet has a net moment or is an antiferromagnet in 82 of 96, made strong magnets' net moments 14% too large on average, and gave moments to 13 of 22 that have no magnetic order. Its competing phases and elements may have used any of our builds. Put on one zero, their energies agreed within 0.13 meV per atom in nine of ten, but about one magnetic run in fifty ended in another state."}, "notes": ["The moments are spins alone, and a site's is that within a sphere whose radius is about 0.4 of its atom's shortest bond.", "A label such as Co1 counts that element's sites, in the structure's order.", "The values with spin–orbit coupling rest on a further run, with no atom moved and the spins started along c. All the others leave it out.", "Moments that are too large can reverse the polarisation's sign, as they do in iron.", "r²SCAN puts the magnetic metals Cr, Fe and Co too low in energy beside many of their compounds, so one that has been made can seem unstable, most of all where that element is among its competing phases.", "In our tests r²SCAN made most magnetic metals' net moments too large, a few by over half. A weak moment can be several times too large, and even a large one may not be real."], "caution": "Some of these results are doubtful; see the notes after them.", "structure": {"cell": {"a": 3.593, "c": 11.035}, "sites": [["Ta", "2g", 0, 0, 0.3372], ["Mn", "1a", 0, 0, 0], ["Co", "1c", 0.5, 0.5, 0], ["Co", "2e", 0, 0.5, 0.5], ["Co", "2h", 0.5, 0.5, 0.3351], ["Co", "4i", 0, 0.5, 0.1632]], "relaxed_in": "r²SCAN", "starting_structure": "a calculated one from the Alexandria database"}, "values": {"magnetic_order": "ferromagnetic", "kind_of_order_is_decided_in_this_method": true, "net_moment_μB_per_formula_unit": 13.15, "magnetisation_T": 1.08, "site_moments_μB": {"Ta": -0.28, "Mn": 3.52, "Co1": 1.77, "Co2": 0.61, "Co3": 0.8, "Co4": 1.68}, "spin_polarisation_at_fermi_level_percent": -70, "with_spin_orbit": {"sizes_of_spin_moments_μB": {"Ta": 0.27, "Mn": 3.51, "Co": {"from": 0.6, "to": 1.76}}, "net_spin_moment_μB_per_formula_unit": 13.1}, "without_it_on_the_same_k_points": {"sizes_of_spin_moments_μB": {"Ta": 0.28, "Mn": 3.51, "Co": {"from": 0.6, "to": 1.76}}, "net_spin_moment_μB_per_formula_unit": 13.08}, "list_of_orders": [{"order": "parallel spins", "energy_meV_per_magnetic_atom": 0}, {"order": "spins opposed in none of the Co1–Mn pairs at 2.54 Å, none of the Co4–Mn pairs at 2.54 Å and all of the Co4–Co4 pairs at 7.43 Å", "energy_meV_per_magnetic_atom": 8.4}, {"order": "parallel spins on Mn, Co1 and Co4 with Co2 and Co3 opposed", "energy_meV_per_magnetic_atom": 28}, {"order": "spins opposed in all of the Co1–Mn pairs at 2.54 Å, none of the Co4–Mn pairs at 2.54 Å and none of the Co4–Co4 pairs at 7.43 Å", "energy_meV_per_magnetic_atom": 44}]}, "ground_state": {"method": "r²SCAN", "program": "dft", "energy_above_hull_meV_per_atom": 110}, "notes_on_the_results": {"notes": ["By their coarse meshes of k-points, the list's energies can be several meV off.", "The polarisation is averaged over about 0.1 eV, and is negative since it favours the minority spin.", "The opposed moments on Ta are too small to count in the order's name, and over 0.5 μB they would make it ferrimagnetic.", "This is the lowest state found from 28 collinear starts. The list's distances and energies, per Mn or Co atom, are from rougher runs with fewer k-points, on the structure relaxed from parallel spins. With the two compared states relaxed and with the full k-points, the best other state lies 7.6 meV per Mn or Co atom higher. The list leaves out further states, from +44 up."]}}